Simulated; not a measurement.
{"material": "amorphous Al₀.₉Si₀.₁O₁.₅₅ on InSb", "family": "amorphous insulators on silicon, germanium and other cubic channels", "design": {"channel": "InSb", "host": "Al", "guest": "Si", "share": 0.1, "nitrogen": 0}, "what": "one cell of amorphous Al₀.₉Si₀.₁O₁.₅₅", "formula": "Al44O76Si5", "method": "Quenched from the melt with the learned potential PET-MAD, which also gave the vibrations, and relaxed with its cell in r²SCAN (our DFT code). The gap with vibrations is from one snapshot, so its difference from the gap at rest is noisy. A gap is at Γ. It passes over one filled level for every 20 anions, and up to as many empty ones that are spread over fewer than ten atoms. Our DFT code is version 0.2.0, and VASP is version 6.6.1, in our patched build r10. PET-MAD gives forces in two ways, as the gradient of its energy and by a quicker direct prediction, which needn't agree with it. This cell was quenched with the gradient, and the glasses in the method's own check against measurements with the direct forces. The optical permittivity is from r²SCAN in VASP.", "check_against_measurements": {"summary": "This method failed its check, against internal photoemission from one group on 12 channels and photoemission from seven groups on silicon. Between channels, a change in the insulator's conduction edge over the channel's valence edge was 0.68 eV off (root mean square), where 0.5 was allowed and predicting no change gives 0.70. A change of insulator was 0.69 eV off for electrons, against 0.64, and 0.87 for holes, against 0.92. Without silica, both were about twice as far off as predicting no change. Against internal photoemission, the conduction edges of insulators other than silica lay 0.5 eV too low on silicon, on average, and 0.5 eV too high on germanium. Barriers for holes were 0.7 eV too high on average, and Al₂O₃'s and HfO₂'s on silicon 0.9 to 2.3 eV too high. Nine of the alloy channels weren't compared, SiGe among them. The channel's gap, which the barrier for electrons subtracts, is unchecked, as are the density, the permittivity and the bonds.", "properties": {}}, "caveats": ["By our own rule, a cell is partly crystallised if its cations' strongest Bragg peak is over half a perfect crystal's. Glassy ones have 0.15 to 0.4 of it, and some lie between.", "The hybrid's gaps of these glasses can miss those of real films by about 2 eV either way. Silica's is 9.9 eV against a measured 8.9 (Afanas'ev and Stesmans, 2000)."], "quench_ps": 14.1, "partly_crystallised": false, "density_g_cm3": 2.892, "optical_permittivity_zz": 2.617, "gap_ev": {"r2scan": 4.206, "hse06": 5.274, "dielectric_dependent_pbe0": 7.341, "dielectric_dependent_pbe0_with_vibrations": 7.022}, "cations": {"Al": {"anions_around": 4.523, "median_bond_angstrom": 1.807}, "Si": {"anions_around": 4.0, "median_bond_angstrom": 1.626}}, "largest_force_left_ev_angstrom": 0.039, "structure_from_learned_potential": {"lattice_angstrom": [[11.378, 0.0, 0.0], [0.0, 11.378, 0.0], [0.0, 0.0, 11.378]], "sites_fractional": [["O", 0.4646, 0.0096, 0.076], ["O", 0.8293, 0.1363, 0.5855], ["O", 0.9251, 0.5872, 0.3831], ["O", 0.6083, 0.6155, 0.7903], ["Al", 0.2491, 0.2693, 0.5432], ["Si", 0.011, 0.3567, 0.5096], ["Al", 0.0201, 0.9305, 0.3359], ["Al", 0.0523, 0.5093, 0.0452], ["O", 0.3249, 0.8471, 0.0922], ["O", 0.5299, 0.752, 0.088], ["Al", 0.1864, 0.3773, 0.8546], ["Al", 0.3995, 0.3949, 0.6828], ["Si", 0.5481, 0.9035, 0.5505], ["O", 0.8054, 0.6863, 0.6044], ["O", 0.9915, 0.0287, 0.4478], ["O", 0.0324, 0.8183, 0.8342], ["O", 0.2382, 0.639, 0.5059], ["Al", 0.8512, 0.5691, 0.5207], ["Al", 0.3417, 0.5399, 0.4375], ["Al", 0.0559, 0.0203, 0.077], ["O", 0.1654, 0.404, 0.0089], ["Al", 0.8019, 0.5775, 0.2876], ["Al", 0.3114, 0.1766, 0.811], ["Al", 0.7684, 0.4334, 0.0558], ["O", 0.5151, 0.3646, 0.3557], ["Al", 0.0817, 0.8034, 0.9968], ["Al", 0.3041, 0.9949, 0.0212], ["Al", 0.8952, 0.4224, 0.8334], ["O", 0.735, 0.4368, 0.806], ["O", 0.7871, 0.2837, 0.0042], ["O", 0.3502, 0.2379, 0.6722], ["O", 0.8165, 0.039, 0.8721], ["O", 0.2369, 0.8836, 0.3781], ["Al", 0.2218, 0.1328, 0.2588], ["O", 0.5145, 0.5321, 0.1868], ["Si", 0.3991, 0.742, 0.0208], ["O", 0.62, 0.025, 0.5513], ["O", 0.3667, 0.0463, 0.8753], ["Al", 0.4802, 0.3343, 0.9716], ["Si", 0.6055, 0.4713, 0.7626], ["O", 0.6082, 0.3736, 0.0622], ["O", 0.7108, 0.5409, 0.4436], ["O", 0.5607, 0.194, 0.9464], ["Al", 0.4932, 0.7262, 0.7592], ["Al", 0.7595, 0.8056, 0.6813], ["Al", 0.4963, 0.0746, 0.2173], ["Al", 0.024, 0.6632, 0.2724], ["O", 0.491, 0.5727, 0.4475], ["Al", 0.0402, 0.2275, 0.7461], ["O", 0.0234, 0.0667, 0.722], ["O", 0.3879, 0.6542, 0.6838], ["O", 0.0013, 0.1464, 0.0241], ["O", 0.1851, 0.2812, 0.2218], ["O", 0.9593, 0.8906, 0.0498], ["O", 0.348, 0.6981, 0.2801], ["O", 0.7579, 0.0909, 0.1024], ["O", 0.6104, 0.9414, 0.934], ["O", 0.9451, 0.2598, 0.427], ["Al", 0.866, 0.8215, 0.1513], ["O", 0.7392, 0.8433, 0.0726], ["Al", 0.5901, 0.425, 0.4725], ["Al", 0.3675, 0.5728, 0.1938], ["Al", 0.0238, 0.6627, 0.8159], ["O", 0.168, 0.217, 0.8253], ["O", 0.397, 0.3495, 0.1123], ["O", 0.3659, 0.0564, 0.2936], ["O", 0.7639, 0.7823, 0.8389], ["Al", 0.6203, 0.6275, 0.1337], ["O", 0.6793, 0.6798, 0.2685], ["O", 0.0457, 0.78, 0.3821], ["O", 0.2433, 0.1469, 0.442], ["O", 0.8901, 0.5861, 0.8156], ["O", 0.7756, 0.1126, 0.3779], ["O", 0.894, 0.6781, 0.1872], ["Al", 0.2588, 0.2877, 0.0735], ["O", 0.4985, 0.4077, 0.8328], ["O", 0.9157, 0.4553, 0.9939], ["O", 0.1134, 0.4087, 0.4286], ["Al", 0.2549, 0.8065, 0.2348], ["Al", 0.3187, 0.0049, 0.4374], ["O", 0.1612, 0.9428, 0.9902], ["O", 0.4242, 0.7788, 0.8882], ["Al", 0.1675, 0.7791, 0.4861], ["O", 0.0414, 0.3899, 0.7981], ["O", 0.1308, 0.8657, 0.6021], ["O", 0.3279, 0.4095, 0.5357], ["O", 0.0756, 0.5242, 0.2017], ["O", 0.3369, 0.286, 0.9199], ["Al", 0.2486, 0.5978, 0.6669], ["Al", 0.7625, 0.9076, 0.9297], ["O", 0.1078, 0.6278, 0.7007], ["Al", 0.6643, 0.2161, 0.0695], ["Al", 0.5256, 0.3695, 0.2071], ["Al", 0.5114, 0.0536, 0.9303], ["Al", 0.7508, 0.6288, 0.8683], ["O", 0.339, 0.6186, 0.0479], ["O", 0.5452, 0.4488, 0.6345], ["O", 0.7097, 0.5847, 0.0117], ["Al", 0.5931, 0.8968, 0.0921], ["Al", 0.6045, 0.6656, 0.4077], ["O", 0.658, 0.2964, 0.5242], ["O", 0.2737, 0.4594, 0.7529], ["Al", 0.8708, 0.1663, 0.9547], ["O", 0.6108, 0.9675, 0.236], ["O", 0.7661, 0.4583, 0.2053], ["O", 0.8744, 0.9258, 0.2654], ["O", 0.0955, 0.2765, 0.6011], ["O", 0.5704, 0.2045, 0.1967], ["Al", 0.7564, 0.0305, 0.2448], ["Al", 0.867, 0.0731, 0.726], ["O", 0.9214, 0.4421, 0.576], ["O", 0.4118, 0.942, 0.5388], ["O", 0.2611, 0.1269, 0.0959], ["Al", 0.6855, 0.1542, 0.5129], ["O", 0.8913, 0.2304, 0.801], ["O", 0.1174, 0.7659, 0.171], ["Al", 0.0296, 0.9095, 0.704], ["Al", 0.1561, 0.4186, 0.2843], ["Si", 0.8986, 0.1305, 0.4577], ["O", 0.2939, 0.484, 0.298], ["O", 0.0748, 0.646, 0.9673], ["O", 0.8648, 0.919, 0.6743], ["O", 0.5886, 0.8338, 0.6784], ["O", 0.1038, 0.0227, 0.2319], ["O", 0.5931, 0.8089, 0.4565]]}, "structure_after_r2scan": {"lattice_angstrom": [[11.752, 0.031, -0.037], [0.031, 11.07, 0.07], [-0.037, 0.07, 11.228]], "sites_fractional": [["O", 0.4645, 0.0013, 0.0759], ["O", 0.8252, 0.1412, 0.5859], ["O", 0.9231, 0.5863, 0.3854], ["O", 0.6031, 0.6192, 0.7832], ["Al", 0.2412, 0.2826, 0.537], ["Si", 0.0139, 0.3547, 0.5162], ["Al", 0.0095, 0.9368, 0.3338], ["Al", 0.0512, 0.4998, 0.0501], ["O", 0.3294, 0.836, 0.0955], ["O", 0.5355, 0.7439, 0.0843], ["Al", 0.1881, 0.3805, 0.8582], ["Al", 0.395, 0.4005, 0.6808], ["Si", 0.548, 0.9117, 0.5477], ["O", 0.8005, 0.6842, 0.6042], ["O", 0.9809, 0.0314, 0.4491], ["O", 0.0298, 0.8152, 0.8366], ["O", 0.2363, 0.6469, 0.5009], ["Al", 0.8475, 0.565, 0.5217], ["Al", 0.3469, 0.5623, 0.4256], ["Al", 0.0613, 0.0206, 0.0772], ["O", 0.1679, 0.4019, 0.0143], ["Al", 0.8027, 0.5843, 0.2889], ["Al", 0.3095, 0.1776, 0.8112], ["Al", 0.7721, 0.4364, 0.0523], ["O", 0.5201, 0.348, 0.3642], ["Al", 0.0844, 0.7963, 0.0011], ["Al", 0.3048, 0.9872, 0.0225], ["Al", 0.8987, 0.4139, 0.8342], ["O", 0.7312, 0.4464, 0.7995], ["O", 0.775, 0.2886, 0.9923], ["O", 0.3432, 0.2417, 0.6704], ["O", 0.8109, 0.0425, 0.8721], ["O", 0.2459, 0.8763, 0.3783], ["Al", 0.2237, 0.1277, 0.2642], ["O", 0.5213, 0.529, 0.2], ["Si", 0.4072, 0.7357, 0.0195], ["O", 0.6142, 0.0387, 0.5436], ["O", 0.3633, 0.0423, 0.8752], ["Al", 0.4754, 0.3391, 0.9734], ["Si", 0.6002, 0.4715, 0.7596], ["O", 0.6013, 0.3753, 0.0632], ["O", 0.7118, 0.5469, 0.4382], ["O", 0.5527, 0.1937, 0.9436], ["Al", 0.4905, 0.7293, 0.7535], ["Al", 0.7583, 0.8095, 0.6755], ["Al", 0.4955, 0.0663, 0.2184], ["Al", 0.0244, 0.6615, 0.2733], ["O", 0.4974, 0.5753, 0.4446], ["Al", 0.0428, 0.2274, 0.7586], ["O", 0.0169, 0.068, 0.7325], ["O", 0.3859, 0.6563, 0.679], ["O", 0.9952, 0.1463, 0.0259], ["O", 0.1868, 0.2773, 0.2223], ["O", 0.9706, 0.8876, 0.0593], ["O", 0.352, 0.6774, 0.2833], ["O", 0.7598, 0.1007, 0.1008], ["O", 0.6073, 0.9415, 0.9296], ["O", 0.9436, 0.2671, 0.4267], ["Al", 0.8652, 0.8244, 0.1471], ["O", 0.7432, 0.8485, 0.0661], ["Al", 0.5894, 0.4302, 0.4727], ["Al", 0.3737, 0.5465, 0.1865], ["Al", 0.0252, 0.6558, 0.8143], ["O", 0.1705, 0.2147, 0.8335], ["O", 0.3944, 0.3625, 0.1189], ["O", 0.3702, 0.0542, 0.2973], ["O", 0.761, 0.7789, 0.8316], ["Al", 0.6282, 0.6138, 0.1337], ["O", 0.684, 0.6896, 0.262], ["O", 0.0441, 0.7856, 0.38], ["O", 0.242, 0.1473, 0.4408], ["O", 0.8935, 0.5809, 0.8141], ["O", 0.773, 0.1226, 0.3748], ["O", 0.8974, 0.6786, 0.1868], ["Al", 0.2627, 0.2866, 0.0774], ["O", 0.4955, 0.4127, 0.834], ["O", 0.9177, 0.4467, 0.0004], ["O", 0.1237, 0.395, 0.438], ["Al", 0.26, 0.7907, 0.2377], ["Al", 0.3203, 0.003, 0.4408], ["O", 0.1645, 0.9378, 0.9942], ["O", 0.4261, 0.7816, 0.8858], ["Al", 0.1617, 0.7862, 0.4861], ["O", 0.0461, 0.3935, 0.8065], ["O", 0.1259, 0.8765, 0.6012], ["O", 0.325, 0.4251, 0.5366], ["O", 0.071, 0.5151, 0.2093], ["O", 0.3376, 0.2861, 0.9254], ["Al", 0.2494, 0.5986, 0.6616], ["Al", 0.7519, 0.9063, 0.9186], ["O", 0.1134, 0.6311, 0.6995], ["Al", 0.6566, 0.2191, 0.0619], ["Al", 0.5285, 0.3627, 0.2133], ["Al", 0.504, 0.0499, 0.9281], ["Al", 0.7505, 0.6187, 0.8525], ["O", 0.3529, 0.6061, 0.0417], ["O", 0.5394, 0.4431, 0.6325], ["O", 0.7122, 0.5836, 0.0031], ["Al", 0.5971, 0.8905, 0.0894], ["Al", 0.6065, 0.6715, 0.3998], ["O", 0.6802, 0.3161, 0.5274], ["O", 0.2741, 0.4623, 0.7575], ["Al", 0.8618, 0.1626, 0.9685], ["O", 0.6154, 0.9654, 0.232], ["O", 0.7549, 0.4693, 0.201], ["O", 0.8688, 0.9296, 0.264], ["O", 0.0936, 0.2713, 0.6091], ["O", 0.5673, 0.1991, 0.1922], ["Al", 0.7531, 0.0346, 0.2437], ["Al", 0.8666, 0.0793, 0.728], ["O", 0.9285, 0.4442, 0.5821], ["O", 0.4141, 0.9447, 0.5449], ["O", 0.2645, 0.1216, 0.0994], ["Al", 0.6863, 0.168, 0.5098], ["O", 0.894, 0.2407, 0.8044], ["O", 0.1275, 0.7504, 0.173], ["Al", 0.0251, 0.9098, 0.7059], ["Al", 0.1602, 0.4143, 0.2898], ["Si", 0.8919, 0.1368, 0.4573], ["O", 0.2954, 0.4728, 0.3012], ["O", 0.0747, 0.6369, 0.9682], ["O", 0.8644, 0.9214, 0.6736], ["O", 0.5899, 0.8395, 0.675], ["O", 0.1024, 0.0229, 0.2354], ["O", 0.5906, 0.8178, 0.4496]]}, "run_times": ["r²SCAN and HSE06 on the channel's crystal in our DFT code (8 atoms): 59 s on 16 vCPUs (AMD EPYC).", "melt and quench of the insulator on the channel with PET-MAD, 10 runs (314 atoms): 1,057 to 1,584 s each on 16 vCPUs (AMD EPYC, Intel Xeon).", "r²SCAN relaxation of the stack in our DFT code, 10 runs (314 atoms): 298 to 627 s each on 16 vCPUs (AMD EPYC, Intel Xeon).", "melt, quench and vibrations of the glass with PET-MAD, on its energy's gradient, 6 runs (125 atoms): 4,463 to 4,611 s each on 4 vCPUs (AMD EPYC).", "r²SCAN relaxation of the glass in our DFT code, 6 runs (125 atoms): 143 to 1,448 s each on 16 vCPUs (AMD EPYC, Intel Xeon).", "levels of the glass in our DFT code, once with HSE06 and twice with dielectric-dependent PBE0, 6 runs (125 atoms): 157 to 767 s each on 16 vCPUs (AMD EPYC, Intel Xeon)."]}